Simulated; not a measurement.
{"formula": "Pd2SnGe", "space_group": "Pmn2_1", "property": "relaxed structure and formation energy", "method": {"name": "r²SCAN", "program": "dft", "known_error": "On alloys and other crystals with few anions or none in our tests, it missed measured formation enthalpies by 0.05 eV per atom and volumes by 1.5% on average. Its competing phases and elements may have used any of our builds. Put on one zero, their energies agreed within 0.13 meV per atom in nine of ten, but about one magnetic run in fifty ended in another state."}, "notes": ["A learned potential took the relaxation's first steps, and DFT finished it. No distortion of lower symmetry was looked for, except any that an order of spins or orbitals brings, so the crystal may be unstable against one.", "The values with spin–orbit coupling rest on a further run, with no atom moved. All the others leave it out.", "The hull is built from a list of measured and predicted phases of these elements, in the same method. Most of those were relaxed by a learned potential and then loosely by DFT, which in a few left the potential's cell as it was.", "In our tests the cohesive energies of 22 transition metals missed by 0.4 eV per atom on average, and a compound carries its elements' errors in proportion.", "The states at the Fermi level are averaged over about 0.1 eV.", "A label such as Pd1 counts that element's sites, in the structure's order.", "The formation energy is relative to fcc Pd (ferromagnetic in r²SCAN, unlike the real metal; the moments lower that metal by about 10 meV per Pd atom), grey Sn and diamond Ge.", "r²SCAN puts grey tin, the reference for Sn, about 0.1 eV per atom too far below white tin, the metal (against the real difference in Mehl et al., arXiv:2010.07168). So a metal's formation energy can be about 0.1 eV too high for each Sn atom, as our fit to measured intermetallics also finds, with a wide scatter. That changes its energy above the hull only where elemental Sn is a competing phase."], "structure": {"cell": {"a": 3.636, "b": 6.143, "c": 6.363}, "sites": [["Pd", "2a", 0, 0.2221, 0], ["Pd", "2a", 0, 0.7662, 0.1199], ["Sn", "2a", 0, 0.5554, 0.7302], ["Ge", "2a", 0, 0.0628, 0.3911]], "relaxed_in": "r²SCAN", "before_relaxation": {"source": "a calculated one from the Open Quantum Materials Database", "space_group": "Pmn2_1", "cell": {"a": 3.623, "b": 6.313, "c": 6.395}, "sites": [["Pd", "2a", 0, 0.219, 0], ["Pd", "2a", 0, 0.7675, 0.1229], ["Sn", "2a", 0, 0.553, 0.731], ["Ge", "2a", 0, 0.0646, 0.3913]]}}, "values": {"formation_energy_eV_per_atom": -0.453, "energy_above_hull_meV_per_atom": 8, "cohesive_energy_eV_per_atom": 4.29, "band_gap_eV": 0.0, "states_at_fermi_level_per_eV_per_atom": 0.25, "unenhanced_sommerfeld_coefficient_mJ_per_K2_per_mol_of_atoms": 0.6, "density_g_per_cm3": 9.45, "volume_Å3_per_atom": 17.76, "magnetic_order": "none", "formation_energy_with_spin_orbit_eV_per_atom": -0.448, "band_gap_with_spin_orbit_eV": 0.0, "states_at_fermi_level_with_spin_orbit_per_eV_per_atom": 0.26, "dimensions_of_bonding": 3, "is_polar": true, "nearest_neighbours_Å": {"Pd–Ge": 2.51, "Pd–Sn": 2.67}, "neighbours": {"Pd1": "3 Ge (2 at 2.62 and 1 at 2.67 Å), 3 Sn (1 at 2.67 and 2 at 2.71 Å) and 3 Pd (1 at 2.90 and 2 at 3.03 Å)", "Pd2": "3 Ge (1 at 2.51 and 2 at 2.55 Å), 3 Sn (2 at 2.77 and 1 at 2.80 Å) and 3 Pd (1 at 2.90 and 2 at 3.03 Å)", "Sn": "6 Pd at 2.67 to 2.80 Å and 2 Ge at 3.14 Å", "Ge": "6 Pd at 2.51 to 2.67 Å and 2 Sn at 3.14 Å"}, "shortest_distances_of_other_pairs_Å": {"Sn–Sn": 3.64, "Ge–Ge": 3.64}, "lowest_mixture_of_other_formulas": [{"formula": "PdGe", "space_group": "Pnma", "share_of_atoms": 0.5, "formation_energy_eV_per_atom": -0.418, "structure_is_from": "the Materials Project"}, {"formula": "PdSn", "space_group": "Pnma", "share_of_atoms": 0.5, "formation_energy_eV_per_atom": -0.503, "structure_is_from": "the Materials Project"}], "energy_above_that_mixture_meV_per_atom": 8}, "notes_on_the_results": {"notes": ["Another structure of this formula, one from Alexandria in space group P2_1/c, lies 2 meV per atom below the crystal, which counts as a tie, and has nearly the same volume.", "No lower state came from starting with parallel spins."]}, "run_times": {"relaxation_and_ground_state": ["The learned potential PET-MAD, first guess at the structure, which DFT may not use (8 atoms): 13 s on 4 vCPUs (AMD EPYC).", "r²SCAN single point, 5 runs (8 atoms): from 19 s (224 k-points, light settings) to 57 s (576 k-points) on 4 vCPUs (Intel Xeon), summing to 2.7 min.", "r²SCAN relaxation, 2 runs (8 atoms): 21 s (270 k-points, 5 steps) and 25 s (576 k-points, 6 steps) on 16 vCPUs (Intel Xeon).", "r²SCAN single point with band energies (8 atoms, 320 k-points, bands at 280 k-points): 23 s on 16 vCPUs (Intel Xeon).", "r²SCAN single point with density of states (8 atoms, 128 k-points, 1,024-point k-mesh for the density of states): 37 s on 4 vCPUs (Intel Xeon).", "r²SCAN+SOC single point with density of states (8 atoms, 128 k-points, 1,024-point k-mesh for the density of states): 46 s on 16 vCPUs (Intel Xeon).", "Together these used 45 vCPU-minutes."]}}